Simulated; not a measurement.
{"formula": "RbCaFe2Cl8", "space_group": "C2/m", "property": "band gap", "method": {"name": "HSE06, without phonons or spin–orbit coupling", "program": "The DFT code, with its own PAW data", "known_error": "In our tests on 44 magnetic insulators of 3d metals, HSE06 missed the measured gap, mostly an edge of absorption, by 0.7 eV on average, and was usually too wide."}, "notes": ["HSE06 can hold up moments and open a false gap in a compound that is really a metal, as many with one d electron or a mixed valence are.", "The remaining notes are on the crystal's structure and ground state.", "r²SCAN+U+rVV10 can choose the wrong magnetic order, or give one to a crystal that really has none."], "caution": "The crystal's structure or ground state is in some doubt; see the notes after the results.", "structure": {"cell": {"a": 10.3, "b": 7.285, "c": 9.442, "beta": 99.76}, "sites": [["Rb", "2a", 0, 0, 0], ["Ca", "2c", 0, 0, 0.5], ["Fe", "4i", 0.4023, 0, 0.7251], ["Cl", "4i", 0.2637, 0, 0.5113], ["Cl", "4i", 0.3172, 0, 0.9253], ["Cl", "8j", 0.0361, 0.2509, 0.7194]], "relaxed_in": "r²SCAN+U+rVV10 (U = 2.5 eV on Fe)", "starting_structure": "a calculated one from the Alexandria database"}, "values": {"band_gap_eV": 0.28, "gap_type": null, "least_direct_gap_eV": null, "sizes_of_the_largest_moments_within_atomic_spheres_μB": {"Fe": 4.07, "Cl": 0.2}}, "ground_state": {"method": "r²SCAN+U+rVV10", "program": "dft", "energy_above_hull_meV_per_atom": 88, "band_gap_eV": 0.0, "magnetic_order": "ferromagnetic", "kind_of_order_is_decided_in_this_method": false}, "notes_on_the_results": {"notes": ["By itself the majority spin has a gap of 5.26 eV, and the minority spin one of 0.28.", "The band edges were sought over the whole zone, but the least direct gap wasn't.", "HSE06's state is the lowest that the DFT code found in a search among other orbitals, spin states and valences, in the ground state's cell and magnetic order.", "It lies 1.5 meV per atom below the state that HSE06 reaches without a search, which has no gap.", "So the result hangs on a very small difference in energy.", "Atoms of Fe whose moments are alike in size in r²SCAN+U+rVV10, at about 3.72 μB, have from 3.54 to 4.07 μB in it.", "Its electrons have less symmetry than the structure, which wasn't relaxed in that state.", "A distortion would probably widen the gap.", "The search can miss a lower state, and doesn't try orders of the charges or orbitals that need a larger cell.", "The gap is from a k-mesh of 48 points, and changes by under 1% on one of 144.", "The remaining notes are on the crystal's structure and ground state.", "The magnetic order is undecided, since the lowest states are too close to rank with confidence.", "The ground state's Fermi level lies about 0.1 eV above a gap of about 1.4 eV, with 1 electron between them for every 12 atoms, and about 0.1 eV below a gap of about 1.5 eV, with 1 hole between them for every 12 atoms.", "The crystal comes out as a metal with its U, which suits insulators: a U favours moments, and an order of charges or orbitals that would open a gap can be missed."]}, "run_times": {"this_property": ["HSE06 single point (12 atoms, 48 k-points, spin-polarised): 1.7 min on 16 vCPUs (Intel Xeon).", "HSE06 search for a lower state of the electrons (12 atoms, 48 k-points, spin-polarised): 35 min on 16 vCPUs (Intel Xeon).", "HSE06 single point with a search for the band edges (12 atoms, 48 k-points, spin-polarised): 2.1 min on 16 vCPUs (Intel Xeon).", "HSE06 single point with a search for the band edges, on a denser k-mesh (12 atoms, 144 k-points, spin-polarised): 5.0 min on 16 vCPUs (Intel Xeon).", "Together these used 12 vCPU-hours."]}}